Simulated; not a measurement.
{"formula": "TiMo2", "space_group": "I4/mmm", "property": "optical response and colour of a metal", "method": {"name": "r²SCAN", "program": "dft", "known_error": "In our tests on 21 metals, its reflectance near 633 nm missed the measured one by 4 percentage points in the median, but by 19 to 28 in copper, TiN and AuAl₂, and in an earlier test by 38 in VN."}, "notes": ["The spectrum is that of independent particles, without local fields or spin–orbit coupling. The free electrons' damping isn't calculated, but taken as 0.1 eV. The transitions between bands are smeared by 0.1 eV, and their lifetimes, which would smooth peaks and dips, are left out.", "A reflectance is a flat surface's at normal incidence, and the colour is that of its mirror reflection in daylight. They and ε are means over polarisations. The film is free-standing and has that mean ε, and the sunlight is AM1.5G. The sphere is far smaller than the wavelength, and a value for a range is a mean over photon energy.", "The lowest plasmon is taken as the first energy at which ε₁ rises through zero with an ε₂ under 2, or under 5 if that zero is sharp. The strongest peak of energy loss can lie far higher. Over 8 eV ε₁ often grazes zero, so the plasmon can be many eV wide, and another zero could have counted. Its energy hasn't been tested against measurement."], "structure": {"cell": {"a": 3.136, "c": 9.575}, "sites": [["Ti", "2a", 0, 0, 0], ["Mo", "4e", 0, 0, 0.3264]], "relaxed_in": "r²SCAN", "starting_structure": "a calculated one from the Open Quantum Materials Database"}, "values": {"unscreened_plasma_energy_of_free_electrons_eV": 6.18, "least_unscreened_plasma_energy_over_polarisations_eV": 4.4, "polarisation_of_plasmon_and_onset": "across c", "lowest_plasmon_eV": 11.05, "interband_onset_eV": null, "reflectance_percent": {"450 nm": 61, "550 nm": 59, "633 nm": 61, "650 nm": 61}, "permittivity_at_633_nm": {"ε1": 0.15, "ε2": 32}, "interband_ε2": {"0.5 eV": 61, "0.75 eV": 46, "1 eV": 34, "1.25 eV": 37, "1.5 eV": 38, "2 eV": 31, "3 eV": 21, "5 eV": 15}, "colour_CIELAB": {"L*": 82, "a*": 1, "b*": -1, "C*": 1}, "sunlight_absorbed_by_an_opaque_piece_percent": 36, "daylight_through_a_10_nm_film_percent": 14, "width_of_hyperbolic_range_eV": 0.0, "absorption_of_a_small_sphere_in_water_um2_per_um3": {"400 to 700 nm": 9.6, "700 to 1350 nm": 3.7}, "mean_interband_ε2_from_800_to_2500_nm": 41}, "ground_state": {"method": "r²SCAN", "program": "dft", "energy_above_hull_meV_per_atom": 0, "magnetic_order": "none"}, "notes_on_the_results": {"notes": ["The free electrons' plasma energy is 6.18 eV (6.9 across c and 4.4 along c). The plasmon is given for light polarised across c, where the crystal conducts best. That polarisation's ε₁ first rises through zero at 1.18 eV, but with an ε₂ of 36 that is too damped to count as a plasmon. The lowest zero that is sharp, or has little loss, is the plasmon at 11.05 eV.", "Up to 8 eV, the mean ε₂ of the transitions between bands has a local peak of 26 at 4.2 eV. For light polarised across c, the ε₂ of the transitions between bands is already over 1 at 0.3 eV, the lowest energy that is looked at, so no onset is given. A clear window, in which it stays under 1 just above the plasmon, is looked for only where the plasmon lies under 5 eV.", "At 633 nm, by axis, ε is 0.70 + 30i across c and −0.94 + 36i along c. Depending on the polarisation, it reflects 60% across c and 63% along c, a contrast of 4 points by the unrounded values.", "The absorption of a small sphere of it in water has no strong, clear peak between 0.5 and 5 eV, but rises to 27 μm² per μm³ by 5 eV. The sphere's plasmon needs ε₁ near −3.5 and a small ε₂.", "From 1.39 eV to 1.88 eV, ε₁ is negative for one polarisation and positive for another, and that is the widest of several such stretches. But to count as hyperbolic it has to be larger in size than ε₂ in both, and no such range is 0.05 eV wide. Within that stretch it comes nearest at 1.60 eV, where ε is −2.7 + 36i across c and 8.0 + 41i along c."]}, "run_times": {"this_property": ["r²SCAN single point with independent-particle optics (3 atoms, 1,200 k-points, 30 empty bands): 5.2 min on 4 vCPUs (AMD EPYC)."]}}